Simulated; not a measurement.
{"material": "TaSi₂ on AlSb(110)", "family": "semiconductors under one contact", "design": {"semiconductor": "AlSb", "face": "(110)", "contact": "TaSi2"}, "name": "TaSi₂ on AlSb(110)", "semiconductor": "AlSb", "semiconductor_face": "(110)", "contact": "TaSi2", "contact_structure": "CrSi₂ type", "contact_space_group": "P6_222", "spin": "none, so any magnetic order is left out", "terminating_element": null, "segregated_element": null, "method": "Periodic cells of alternating semiconductor and contact, each with two interfaces and its own orientation of the contact, which takes the strain. The learned potential PET-MAD chose each cell's endings and arrangement. Our DFT code then relaxed all but the semiconductor's middle in r²SCAN (PAW, 480 eV). A barrier joins r²SCAN's Fermi level to the bulk's HSE06 band edges through the electrostatic potential in that middle, with spin–orbit coupling in the valence edge. It and the interface energy are means of the cell's two interfaces. The interface energy is against the bulk semiconductor and the strained contact, whose strain energy is the learned potential's, at the chemical potentials given, which are in the middle of any range that is left free, and against the pure element for any added atoms. That with no reservoir has each cell at the potentials that favour it least, of those that the two crystals allow. A relaxation has settled once its forces are under 0.12 eV/Å and the next step promises under 0.03 eV, or once they are under 0.35 eV/Å and two steps have gained under 0.03 eV.", "check_against_measurements": {"summary": "The calculated electron barriers were compared with 84 published values, for cleanly laid metals and a few silicides on 16 semiconductors, and their difference between two semiconductors under one contact was 0.42 eV off (root mean square), or 0.38 eV without two partly finished cases. Diamond, SiC, GaN and ZnO were then set aside, as their barriers had been 0.6 to 1.2 eV off in separate checks of changing the contact, and on the other eleven it was 0.30 eV off, against 0.58 eV for predicting none, with barriers that were 0.16 eV too low on average, and nearly 0.4 eV on ZnS, ZnTe and CdTe. The difference between two contacts on one III–V crystal was worse than predicting none, and so was that between two nitrides or other such compounds on Si or Ge. On Ge, counting a later comparison, six of the seven contacts that were calculated under 0.35 eV measure 0.49 to 0.60. The ordered alloys, InAs, GaSb, AlSb, AlP, BP, BAs, BeTe, CdSe, the polar faces of CdS, compound contacts on any of these but Si and Ge, hole barriers, interface energies and the effect of changing the face are unchecked.", "properties": {"electron barrier": {"bar": "missed, with an error in a change of 0.42 eV, against a bar of 0.40 and 1.50 for predicting no change, once two partly finished cases are counted", "least_change_taken_as_resolved": "0.45 eV"}}, "failed": {"a barrier's change between two contacts on one III–V crystal": "an error in a change of 0.22 eV, against a bar of 0.40 and 0.17 for predicting no change", "a barrier's change between two nitrides or other such compounds on Si or Ge": "an error in a change of 0.36 eV, against a bar of 0.40 and 0.26 for predicting no change"}}, "notes": ["with one cell, the barrier is that of the arrangement found, and another search could give a different one", "every interface is clean and at 0 K; the search lets the outer 3 to 4 Å of each crystal mix, which for a reactive metal can take up most or all of the contact, as that may be only 11 Å thick", "the search is short and can miss the lowest arrangement, and the barriers have no image lowering or band bending", "the k-mesh is shifted to leave out the zone's centre, so states at a band's very edge aren't sampled; a negative barrier means that the Fermi level lies in the band, and its size is rough", "VASP supplied the band edges' small steps from the k-mesh to the true extrema, and the spin–orbit shift"], "electron_barrier_eV": 0.91, "hole_barrier_eV": 0.66, "hse06_band_gap_eV": 1.57, "interface_energy_J_per_m2": 1.6, "interface_energy_with_no_reservoir_J_per_m2": 1.6, "values_are": "means over the cells", "cells_without_a_result": 0, "barrier_standard_error_eV": 0.14, "barrier_standard_error_is": "from the 0.14 eV by which such a contact's cells usually scatter", "chemical_potentials_against_the_elements_eV": {"Al": -0.27, "Sb": -0.27, "Ta": -0.69, "Si": -0.35}, "cells": [{"contact_face": "(0001)", "contact_strains_percent": [5.6, 3.5], "area_angstrom2": 108.0, "formula": "Al52Sb52Si80Ta40", "electron_barrier_eV": 0.91, "hole_barrier_eV": 0.66, "interface_energy_J_per_m2": 1.6, "k_mesh": [4, 2, 1], "largest_force_eV_per_angstrom": 0.103, "relaxation_settled": true, "thickest_mixed_layer_angstrom": 0.0, "contact_atoms": 120, "contact_atoms_over_3.6_angstrom_from_the_semiconductors": 90, "structure_from_the_learned_potential": {"lattice_angstrom": [[-8.74, 0.0, 0.0], [-4.37, -12.361, 0.0], [-0.024, -1.273, 45.793]], "species": ["Si", "Si", "Si", "Si", "Si", "Si", "Ta", "Ta", "Ta", "Ta", "Ta", "Si", "Si", "Si", "Si", "Ta", "Si", "Si", "Si", "Ta", "Si", "Ta", "Ta", "Si", "Si", "Ta", "Si", "Si", "Si", "Si", "Al", "Al", "Sb", "Al", "Al", "Sb", "Sb", "Sb", "Sb", "Sb", "Al", "Sb", "Sb", "Al", "Al", "Al", "Sb", "Al", "Al", "Sb", "Al", "Al", "Sb", "Sb", "Sb", "Sb", "Al", "Sb", "Sb", "Al", "Al", "Al", "Al", "Al", "Al", "Al", "Sb", "Sb", "Sb", "Sb", "Al", "Al", "Al", "Al", "Sb", "Sb", "Sb", "Sb", "Al", "Al", "Al", "Al", "Sb", "Sb", "Sb", "Sb", "Al", "Al", "Al", "Al", "Sb", "Sb", "Sb", "Sb", "Al", "Al", "Al", "Al", "Sb", "Sb", "Sb", "Sb", "Al", "Al", "Al", "Al", "Sb", "Sb", "Sb", "Sb", "Sb", "Sb", "Al", "Al", "Sb", "Al", "Sb", "Al", "Al", "Al", "Al", "Sb", "Sb", "Al", "Sb", "Sb", "Sb", "Sb", "Sb", "Al", "Al", "Sb", "Al", "Al", "Si", "Si", "Si", "Si", "Ta", "Si", "Si", "Ta", "Si", "Ta", "Ta", "Si", "Si", "Si", "Ta", "Si", "Si", "Si", "Ta", "Si", "Ta", "Ta", "Ta", "Ta", "Si", "Si", "Si", "Si", "Si", "Si", "Si", "Si", "Si", "Si", "Si", "Ta", "Ta", "Ta", "Ta", "Ta", "Si", "Si", "Si", "Si", "Si", "Si", "Si", "Si", "Si", "Si", "Si", "Si", "Si", "Si", "Si", "Ta", "Ta", "Ta", "Ta", "Ta", "Ta", "Ta", "Ta", "Ta", "Ta", "Si", "Si", "Si", "Si", "Si", "Si", "Si", "Si", "Si", "Si", "Si", "Si", "Si", "Si", "Si", "Ta", "Ta", "Ta", "Ta", "Ta", "Si", "Si", "Si", "Si", "Si"], "cartesian_positions_angstrom": [[-1.489, -0.534, -18.711], [-7.274, -0.38, -18.71], [-5.851, -7.948, -18.656], [-2.934, -7.839, -18.653], [-2.93, -2.902, -18.65], [-5.845, -3.017, -18.642], [-4.387, -0.474, -18.63], [-4.394, -5.41, -18.61], [-8.756, -7.926, -18.601], [-4.391, -10.336, -18.615], [-8.741, -2.933, -18.597], [-10.23, -10.399, -18.596], [-7.256, -10.298, -18.59], [-10.249, -5.433, -18.551], [-7.254, -5.35, -18.548], [-8.754, -0.45, -16.623], [-10.337, -7.782, -16.558], [-7.173, -7.794, -16.55], [-1.611, -2.686, -16.539], [-8.749, -10.44, -16.53], [-7.131, -2.643, -16.525], [-4.374, -2.921, -16.526], [-4.392, -7.873, -16.514], [-5.981, -0.385, -16.498], [-2.783, -0.421, -16.5], [-8.76, -5.53, -16.445], [-11.625, -10.534, -16.429], [-5.882, -10.584, -16.417], [-2.92, -5.464, -16.398], [-5.844, -5.512, -16.383], [-7.203, -4.169, -14.581], [-1.537, -4.169, -14.557], [-4.383, -0.852, -14.464], [-6.567, -9.268, -14.399], [-10.912, -9.266, -14.386], [-8.734, -7.478, -14.169], [-8.74, -1.76, -14.116], [-4.365, -7.798, -13.775], [-6.519, -10.757, -12.1], [-10.95, -10.762, -12.097], [-8.738, 0.004, -12.088], [-6.56, -4.658, -12.028], [-2.179, -4.668, -12.013], [-8.734, -12.224, -11.959], [-4.376, -6.133, -11.789], [-8.737, -6.19, -11.772], [-4.367, -1.538, -9.88], [-6.584, -3.032, -9.88], [-2.154, -3.033, -9.874], [-8.738, -1.472, -9.859], [-6.518, -9.307, -9.838], [-10.96, -9.305, -9.837], [-8.736, -7.83, -9.731], [-4.368, -7.737, -9.697], [-6.565, -4.6, -7.693], [-2.173, -4.602, -7.689], [-4.37, -0.01, -7.654], [-10.923, -10.832, -7.649], [-6.555, -10.833, -7.649], [-8.74, -6.169, -7.63], [-0.0, 0.006, -7.626], [-4.371, -6.126, -7.589], [-6.555, -3.09, -5.463], [-2.185, -3.09, -5.463], [-6.555, -9.27, -5.463], [-10.925, -9.27, -5.463], [-8.74, -7.725, -5.463], [-4.37, -7.725, -5.463], [-4.37, -1.545, -5.463], [-8.74, -1.545, -5.463], [-4.37, 0.0, -3.278], [0.0, 0.0, -3.278], [-4.37, -6.18, -3.278], [-8.74, -6.18, -3.278], [-6.555, -4.635, -3.278], [-2.185, -4.635, -3.278], [-6.555, -10.816, -3.278], [-10.925, -10.816, -3.278], [-6.555, -9.27, -1.092], [-10.925, -9.27, -1.092], [-2.185, -3.09, -1.092], [-6.555, -3.09, -1.092], [-4.37, -1.545, -1.092], [-8.74, -1.545, -1.092], [-4.37, -7.725, -1.092], [-8.74, -7.725, -1.092], [-4.37, -6.18, 1.092], [-8.74, -6.18, 1.092], [0.0, 0.0, 1.092], [-4.37, 0.0, 1.092], [-6.555, -10.816, 1.092], [-10.925, -10.816, 1.092], [-2.185, -4.635, 1.092], [-6.555, -4.635, 1.092], [-2.185, -3.09, 3.278], [-6.555, -3.09, 3.278], [-10.925, -9.27, 3.278], [-6.555, -9.27, 3.278], [-4.37, -7.725, 3.278], [-8.74, -7.725, 3.278], [-8.74, -1.545, 3.278], [-4.37, -1.545, 3.278], [0.0, 0.0, 5.463], [-4.37, 0.0, 5.463], [-8.74, -6.18, 5.463], [-4.37, -6.18, 5.463], [-2.185, -4.635, 5.463], [-6.555, -4.635, 5.463], [-10.925, -10.816, 5.463], [-6.555, -10.816, 5.463], [-4.38, -1.59, 7.562], [-8.747, -1.653, 7.566], [-6.538, -9.243, 7.657], [-10.956, -9.24, 7.657], [-4.376, -7.683, 7.672], [-2.22, -3.14, 7.668], [-8.743, -7.733, 7.675], [-6.54, -3.144, 7.674], [-0.014, -0.005, 9.598], [-8.749, -12.32, 9.63], [-8.749, -6.079, 9.77], [-6.565, -10.846, 9.831], [-10.938, -10.851, 9.828], [-4.38, -6.204, 9.896], [-2.217, -4.618, 9.909], [-6.537, -4.613, 9.927], [-4.338, -1.636, 11.602], [-4.407, -7.954, 11.931], [-8.738, -1.32, 11.976], [-6.551, -3.079, 12.2], [-2.156, -3.134, 12.216], [-8.779, -7.052, 12.284], [-11.632, -10.369, 12.368], [-5.941, -10.372, 12.397], [-7.309, -11.72, 14.201], [-10.241, -11.667, 14.212], [-2.926, -4.432, 14.23], [-5.927, -4.375, 14.245], [-4.402, -11.743, 14.264], [-7.188, -6.595, 14.317], [-10.385, -6.622, 14.325], [-4.414, -1.719, 14.34], [-6.036, -8.846, 14.343], [-8.795, -9.129, 14.348], [-8.798, -4.294, 14.352], [-11.555, -8.892, 14.36], [-1.608, -1.648, 14.369], [-7.187, -1.628, 14.379], [-4.417, -6.656, 14.444], [-5.906, -11.561, 16.37], [-11.656, -11.641, 16.372], [-1.543, -4.152, 16.412], [-4.429, -9.142, 16.416], [-7.31, -4.244, 16.418], [-4.416, -4.184, 16.43], [-8.774, -11.618, 16.424], [-8.78, -1.776, 16.421], [-8.785, -6.685, 16.45], [-7.314, -9.227, 16.458], [-10.234, -9.112, 16.471], [-2.938, -1.796, 16.469], [-5.861, -1.686, 16.479], [-2.941, -6.745, 16.531], [-5.893, -6.591, 16.534], [-9.584, -2.983, 18.582], [-5.213, -0.489, 18.585], [-5.218, -10.403, 18.562], [-9.574, -7.92, 18.596], [-5.194, -5.417, 18.609], [-6.603, -2.982, 18.583], [-2.214, -0.494, 18.571], [-10.973, -10.408, 18.575], [-6.606, -7.928, 18.598], [-2.216, -5.434, 18.597], [-3.601, -2.98, 18.597], [-7.982, -0.495, 18.558], [-7.972, -10.409, 18.596], [-3.64, -7.948, 18.603], [-7.989, -5.435, 18.587], [-5.907, -4.252, 20.744], [-1.525, -1.787, 20.722], [-10.27, -11.677, 20.729], [-5.895, -9.216, 20.732], [-10.27, -6.734, 20.739], [-7.296, -1.683, 20.724], [-7.291, -11.591, 20.733], [-11.653, -9.117, 20.74], [-7.298, -6.633, 20.738], [-2.921, -4.163, 20.745], [-8.784, -4.212, 20.749], [-4.414, -1.739, 20.734], [-4.412, -11.632, 20.731], [-8.786, -9.164, 20.741], [-4.414, -6.688, 20.744], [-4.412, -4.22, 22.874], [-8.783, -1.744, 22.866], [-8.783, -11.631, 22.864], [-4.413, -9.155, 22.874], [-8.784, -6.692, 22.881], [-7.298, -4.274, 22.888], [-2.915, -1.792, 22.87], [-11.658, -11.671, 22.87], [-7.292, -9.206, 22.883], [-2.918, -6.737, 22.878], [-5.9, -1.69, 22.874], [-5.897, -11.581, 22.866], [-10.262, -9.101, 22.894], [-5.902, -6.649, 22.878], [-1.532, -4.173, 22.885], [-9.55, -3.004, 25.011], [-5.206, -0.495, 25.026], [-5.223, -10.399, 25.012], [-9.582, -7.916, 25.058], [-5.221, -5.471, 25.016], [-6.586, -2.988, 25.016], [-2.238, -0.494, 25.016], [-10.96, -10.403, 25.03], [-6.609, -7.915, 25.04], [-2.221, -5.469, 25.037], [-3.62, -2.976, 25.016], [-8.0, -0.478, 25.004], [-7.98, -10.402, 25.027], [-3.606, -7.912, 25.025], [-7.974, -5.466, 25.052]]}, "structure_relaxed_in_r2scan": {"lattice_angstrom": [[-8.74, 0.0, 0.0], [-4.37, -12.361, 0.0], [-0.04, -1.269, 45.807]], "species": ["Si", "Si", "Si", "Si", "Si", "Si", "Ta", "Ta", "Ta", "Ta", "Ta", "Si", "Si", "Si", "Si", "Ta", "Si", "Si", "Si", "Ta", "Si", "Ta", "Ta", "Si", "Si", "Ta", "Si", "Si", "Si", "Si", "Al", "Al", "Sb", "Al", "Al", "Sb", "Sb", "Sb", "Sb", "Sb", "Al", "Sb", "Sb", "Al", "Al", "Al", "Sb", "Al", "Al", "Sb", "Al", "Al", "Sb", "Sb", "Sb", "Sb", "Al", "Sb", "Sb", "Al", "Al", "Al", "Al", "Al", "Al", "Al", "Sb", "Sb", "Sb", "Sb", "Al", "Al", "Al", "Al", "Sb", "Sb", "Sb", "Sb", "Al", "Al", "Al", "Al", "Sb", "Sb", "Sb", "Sb", "Al", "Al", "Al", "Al", "Sb", "Sb", "Sb", "Sb", "Al", "Al", "Al", "Al", "Sb", "Sb", "Sb", "Sb", "Al", "Al", "Al", "Al", "Sb", "Sb", "Sb", "Sb", "Sb", "Sb", "Al", "Al", "Sb", "Al", "Sb", "Al", "Al", "Al", "Al", "Sb", "Sb", "Al", "Sb", "Sb", "Sb", "Sb", "Sb", "Al", "Al", "Sb", "Al", "Al", "Si", "Si", "Si", "Si", "Ta", "Si", "Si", "Ta", "Si", "Ta", "Ta", "Si", "Si", "Si", "Ta", "Si", "Si", "Si", "Ta", "Si", "Ta", "Ta", "Ta", "Ta", "Si", "Si", "Si", "Si", "Si", "Si", "Si", "Si", "Si", "Si", "Si", "Ta", "Ta", "Ta", "Ta", "Ta", "Si", "Si", "Si", "Si", "Si", "Si", "Si", "Si", "Si", "Si", "Si", "Si", "Si", "Si", "Si", "Ta", "Ta", "Ta", "Ta", "Ta", "Ta", "Ta", "Ta", "Ta", "Ta", "Si", "Si", "Si", "Si", "Si", "Si", "Si", "Si", "Si", "Si", "Si", "Si", "Si", "Si", "Si", "Ta", "Ta", "Ta", "Ta", "Ta", "Si", "Si", "Si", "Si", "Si"], "cartesian_positions_angstrom": [[-1.467, -0.556, -18.699], [-7.257, -0.379, -18.705], [-5.853, -7.992, -18.658], [-2.95, -7.835, -18.674], [-2.928, -2.874, -18.642], [-5.857, -3.039, -18.636], [-4.368, -0.452, -18.597], [-4.373, -5.391, -18.648], [-8.747, -7.934, -18.589], [-4.359, -10.321, -18.585], [-8.728, -2.911, -18.619], [-10.238, -10.386, -18.57], [-7.211, -10.256, -18.575], [-10.247, -5.451, -18.555], [-7.208, -5.3, -18.555], [-8.732, -0.468, -16.619], [-10.409, -7.608, -16.586], [-7.083, -7.57, -16.562], [-1.587, -2.716, -16.545], [-8.705, -10.659, -16.564], [-7.148, -2.663, -16.534], [-4.37, -2.987, -16.518], [-4.384, -7.75, -16.557], [-5.995, -0.45, -16.484], [-2.73, -0.461, -16.479], [-8.74, -5.484, -16.467], [-11.556, -10.631, -16.398], [-5.909, -10.685, -16.398], [-2.974, -5.409, -16.363], [-5.754, -5.438, -16.331], [-7.164, -4.152, -14.592], [-1.582, -4.175, -14.568], [-4.359, -0.871, -14.454], [-6.557, -9.236, -14.496], [-10.957, -9.25, -14.445], [-8.77, -7.485, -14.229], [-8.793, -1.744, -14.099], [-4.385, -7.772, -13.82], [-6.573, -10.719, -12.125], [-10.94, -10.76, -12.121], [-8.781, 0.062, -12.095], [-6.572, -4.672, -12.025], [-2.187, -4.691, -12.011], [-8.742, -12.235, -11.952], [-4.388, -6.156, -11.774], [-8.745, -6.218, -11.816], [-4.375, -1.547, -9.873], [-6.594, -3.038, -9.89], [-2.157, -3.04, -9.886], [-8.747, -1.463, -9.876], [-6.54, -9.309, -9.844], [-10.955, -9.316, -9.853], [-8.748, -7.818, -9.736], [-4.375, -7.758, -9.691], [-6.57, -4.601, -7.687], [-2.179, -4.601, -7.684], [-4.374, -0.017, -7.659], [-10.928, -10.834, -7.648], [-6.56, -10.833, -7.646], [-8.745, -6.17, -7.635], [-0.004, -0.002, -7.638], [-4.374, -6.135, -7.6], [-6.555, -3.09, -5.463], [-2.185, -3.09, -5.463], [-6.555, -9.27, -5.463], [-10.925, -9.27, -5.463], [-8.74, -7.725, -5.463], [-4.37, -7.725, -5.463], [-4.37, -1.545, -5.463], [-8.74, -1.545, -5.463], [-4.37, 0.0, -3.278], [0.0, 0.0, -3.278], [-4.37, -6.18, -3.278], [-8.74, -6.18, -3.278], [-6.555, -4.635, -3.278], [-2.185, -4.635, -3.278], [-6.555, -10.816, -3.278], [-10.925, -10.816, -3.278], [-6.555, -9.27, -1.092], [-10.925, -9.27, -1.092], [-2.185, -3.09, -1.092], [-6.555, -3.09, -1.092], [-4.37, -1.545, -1.092], [-8.74, -1.545, -1.092], [-4.37, -7.725, -1.092], [-8.74, -7.725, -1.092], [-4.37, -6.18, 1.092], [-8.74, -6.18, 1.092], [0.0, 0.0, 1.092], [-4.37, 0.0, 1.092], [-6.555, -10.816, 1.092], [-10.925, -10.816, 1.092], [-2.185, -4.635, 1.092], [-6.555, -4.635, 1.092], [-2.185, -3.09, 3.278], [-6.555, -3.09, 3.278], [-10.925, -9.27, 3.278], [-6.555, -9.27, 3.278], [-4.37, -7.725, 3.278], [-8.74, -7.725, 3.278], [-8.74, -1.545, 3.278], [-4.37, -1.545, 3.278], [0.0, 0.0, 5.463], [-4.37, 0.0, 5.463], [-8.74, -6.18, 5.463], [-4.37, -6.18, 5.463], [-2.185, -4.635, 5.463], [-6.555, -4.635, 5.463], [-10.925, -10.816, 5.463], [-6.555, -10.816, 5.463], [-4.376, -1.604, 7.548], [-8.743, -1.645, 7.563], [-6.531, -9.246, 7.668], [-10.959, -9.246, 7.666], [-4.373, -7.671, 7.678], [-2.204, -3.143, 7.678], [-8.744, -7.744, 7.66], [-6.544, -3.151, 7.684], [-0.014, -0.04, 9.638], [-8.749, -12.341, 9.612], [-8.75, -6.096, 9.758], [-6.562, -10.859, 9.829], [-10.946, -10.869, 9.821], [-4.348, -6.149, 9.9], [-2.175, -4.578, 9.942], [-6.559, -4.612, 9.938], [-4.379, -1.622, 11.633], [-4.36, -7.943, 11.915], [-8.746, -1.329, 12.036], [-6.555, -3.091, 12.256], [-2.217, -3.087, 12.3], [-8.785, -7.081, 12.267], [-11.583, -10.378, 12.376], [-5.998, -10.352, 12.406], [-7.392, -11.646, 14.147], [-10.181, -11.614, 14.172], [-2.865, -4.532, 14.21], [-5.964, -4.469, 14.21], [-4.416, -11.688, 14.278], [-7.151, -6.655, 14.295], [-10.416, -6.666, 14.293], [-4.402, -1.592, 14.376], [-5.999, -8.869, 14.35], [-8.778, -9.191, 14.332], [-8.816, -4.5, 14.382], [-11.559, -8.926, 14.357], [-1.696, -1.426, 14.376], [-7.114, -1.456, 14.396], [-4.416, -6.669, 14.436], [-5.942, -11.506, 16.369], [-11.638, -11.656, 16.364], [-1.572, -4.102, 16.387], [-4.419, -9.12, 16.43], [-7.279, -4.236, 16.382], [-4.424, -4.163, 16.393], [-8.776, -11.605, 16.457], [-8.774, -1.781, 16.402], [-8.776, -6.661, 16.406], [-7.292, -9.25, 16.448], [-10.224, -9.08, 16.453], [-2.927, -1.841, 16.471], [-5.84, -1.678, 16.49], [-2.937, -6.772, 16.513], [-5.897, -6.584, 16.518], [-9.585, -2.99, 18.566], [-5.234, -0.487, 18.585], [-5.237, -10.412, 18.564], [-9.582, -7.909, 18.589], [-5.225, -5.41, 18.587], [-6.615, -2.978, 18.581], [-2.222, -0.485, 18.572], [-10.954, -10.392, 18.575], [-6.598, -7.92, 18.611], [-2.218, -5.431, 18.593], [-3.58, -2.984, 18.593], [-7.974, -0.478, 18.537], [-7.951, -10.385, 18.597], [-3.601, -7.929, 18.603], [-7.972, -5.432, 18.571], [-5.926, -4.27, 20.741], [-1.534, -1.808, 20.719], [-10.285, -11.69, 20.732], [-5.904, -9.235, 20.739], [-10.276, -6.754, 20.737], [-7.284, -1.651, 20.719], [-7.287, -11.57, 20.734], [-11.638, -9.091, 20.741], [-7.282, -6.597, 20.735], [-2.909, -4.136, 20.74], [-8.786, -4.21, 20.745], [-4.41, -1.732, 20.737], [-4.408, -11.63, 20.734], [-8.776, -9.149, 20.75], [-4.408, -6.677, 20.741], [-4.415, -4.206, 22.876], [-8.781, -1.735, 22.875], [-8.78, -11.628, 22.876], [-4.407, -9.152, 22.882], [-8.783, -6.686, 22.886], [-7.296, -4.282, 22.888], [-2.908, -1.807, 22.877], [-11.648, -11.684, 22.882], [-7.284, -9.219, 22.897], [-2.901, -6.75, 22.884], [-5.91, -1.66, 22.882], [-5.908, -11.562, 22.876], [-10.272, -9.076, 22.902], [-5.907, -6.631, 22.883], [-1.547, -4.151, 22.889], [-9.589, -2.981, 25.021], [-5.222, -0.493, 25.048], [-5.243, -10.402, 25.025], [-9.591, -7.901, 25.086], [-5.244, -5.445, 25.024], [-6.598, -2.975, 25.013], [-2.234, -0.491, 25.025], [-10.944, -10.394, 25.039], [-6.599, -7.908, 25.047], [-2.238, -5.454, 25.046], [-3.605, -2.966, 25.033], [-7.963, -0.474, 25.035], [-7.972, -10.407, 25.052], [-3.586, -7.912, 25.037], [-7.952, -5.475, 25.06]]}}], "run_times": ["structure search with the learned potential PET-MAD (224 atoms): 1,606 s on 16 vCPUs (AMD EPYC).", "r²SCAN relaxation in our DFT code (224 atoms): 548 s on 16 vCPUs (AMD EPYC).", "r²SCAN single point in our DFT code (224 atoms): 338 s on 60 vCPUs (AMD EPYC)."]}